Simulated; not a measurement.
{"formula": "CdCr2Se4", "space_group": "Fd-3m", "property": "sound speeds, the Debye temperature, and rough estimates of the thermal conductivity", "method": {"name": "Christoffel's equation for sound, starting from the crystal as relaxed in PBE", "program": "dft", "run_in": "PBE", "by_quantity": ["Debye temperature, longitudinal speed of sound, transverse speed of sound: PBE, from the elastic constants"], "in_general": "The elastic constants, from strained cells in the ground state's own method, give the speeds and the Debye temperature. Cahill's model gives the conductivity of a glass, and Slack's formula a rough one for the crystal, with no scattering calculated and the anharmonicity guessed from Poisson's ratio. In our test on 51 measured crystals, with r²SCAN's elastic constants, Slack's was typically off by a factor of 2.6, either way. The ground state's own program gives the stresses. Our own scripts fit the elastic constants to them, and apply the published formulas."}, "values": {"longitudinal_sound_speed_of_a_polycrystal_in_km/s": 4.25, "shear_sound_speed_of_a_polycrystal_in_km/s": 2.14, "Debye_mean_of_the_sound_speeds_in_km/s": 2.38, "highest_sound_speed_in_any_direction_in_km/s": 4.46, "lowest_sound_speed_in_any_direction_in_km/s": 1.76, "acoustic_impedance_of_a_polycrystal_in_MRayl": 23.5, "Debye_temperature_from_the_elastic_constants_in_K": 250, "least_lattice_thermal_conductivity_at_300_K_by_Cahill's_model_in_W/(m_K)": 0.56, "lattice_thermal_conductivity_at_300_K_by_Slack's_formula_in_W/(m_K)": 1.5}, "structure": {"origin_choice": 2, "cell": {"a": 10.858}, "sites": [["Cd", "8a", 0.125, 0.125, 0.125], ["Cr", "16d", 0.5, 0.5, 0.5], ["Se", "32e", 0.2655, 0.2655, 0.2655]], "relaxed_in": "PBE", "starting_structure": "a measured one from the Crystallography Open Database"}, "notes_on_the_results": {"notes": ["Sound, from the elastic constants by the DFT code's PBE: in a polycrystal 4.25 km/s lengthwise and 2.14 in shear, from a bulk modulus of 66.3 GPa, a shear modulus of 25.3 GPa and a density of 5.52 g/cm³. Its acoustic impedance is 23.5 MRayl.", "The three waves' speeds in km/s are 4.02, 2.44 and 2.44 along a. Over all directions they range from 1.76 to 4.46.", "Debye temperature: 250 K, from a mean speed of 2.38 km/s, which is over the single crystal's directions and weights the slowest waves most.", "Cahill's model gives 0.56 W/(m K) at 300 K for the conductivity that its lattice would have as a glass, which is roughly the least that it could have.", "Slack's formula gives 1.5 W/(m K) at 300 K, for 14 atoms in the primitive cell and a Grüneisen parameter of 1.98, which is only guessed from Poisson's ratio, 0.33. No scattering of phonons was calculated."]}, "run_times": {"this_calculation": ["PBE relaxation in a fixed cell for the elastic constants, 3 runs (14 atoms, 9×9×9 k-mesh, spin-polarised): from 22 s (3 steps) to 1.9 min (4 steps) on 16 vCPUs (AMD EPYC), summing to 3.9 min."]}}